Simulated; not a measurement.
{"formula": "SrPdGe", "space_group": "P2_1/c", "property": "Bader charges", "method": {"name": "r²SCAN, with Bader's analysis of the density", "program": "our DFT code", "known_error": "In our tests on over 100 crystals, our DFT code's and VASP's mean charges of an element differed by 0.01 e in the median, and by about 0.3 e at most, in perchlorates, where our DFT code's match a calculation with all the electrons."}, "notes": ["A Bader charge is not an oxidation state: in a salt it's usually smaller, and in an alloy it also counts how the atoms share the space.", "Our own script averages the atoms' charges, and gives any maximum of the density on a bond between two like atoms of a non-metal or metalloid to those atoms.", "Electrons between the atoms, as in an electride, count as an atom's unless the density has a maximum there."], "values": {"mean_charges_e": {"Sr": 1.39, "Pd": -0.9, "Ge": -0.49}, "mean_basin_volumes_Å3": {"Sr": 19.9, "Pd": 25.5, "Ge": 25.3}}, "structure": {"cell": {"a": 6.361, "b": 6.325, "c": 7.971, "beta": 118.21}, "sites": [["Sr", "4e", 0.1996, 0.1396, 0.3845], ["Pd", "4e", 0.3898, 0.6008, 0.316], ["Ge", "4e", 0.2558, 0.6377, 0.561]], "relaxed_in": "r²SCAN", "starting_structure": "a calculated one from the Alexandria database"}, "ground_state": {"method": "r²SCAN", "program": "our DFT code", "energy_above_hull_meV_per_atom": 0, "magnetic_order": "none"}, "run_times": {"this_property": ["Our DFT code, r²SCAN single point with Bader charges (12 atoms, 336 k-points): 24 s on 16 vCPUs (Intel Xeon)."]}}